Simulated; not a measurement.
{"material": "amorphous SiO₂/largely crystalline HfO₂ with an oxide layer of 50% Gd and 50% Zr", "family": "dipole layers between amorphous silica and largely crystalline hafnia", "design": {"dopant": "Gd", "codopant": "Zr", "share": 50}, "added_cations_1e14_per_cm2": {"Gd": 3.63, "Zr": 3.63}, "method": "Learned potentials made this structure. NEP89 quenched the two films, and PET-MAD relaxed them, and then, with every mass set to 25 u, melted the middle of the stack at 5000 K, held it at 3200 K for 4.5 ps, cooled it to 1400 K in 9 ps and then to 100 K, and relaxed it. r²SCAN in VASP at 420 eV (PAW, Γ point, dipole correction) then relaxed it for up to 12 steps, towards 0.12 eV/Å. Atoms tagged 0 stayed where the potentials put them, and those tagged 2 moved as one body. A threshold shift is the vacuum step of a blank, which is the same stack with a layer of HfO₂, less this stack's. The learned potential is poor for open 4f shells, so it melted Y in place of Gd, and only the DFT relaxation tells the two apart. There Gd is trivalent, with its 4f electrons held in the core, so their levels are left out of the gap. Our DFT code has no PAW file of Eu, Gd or Yb with 4f in the core, so VASP calculated these cells. The undoped ones are our DFT code's.", "check_against_measurements": "This method missed its check: for six elements, differences between mean shifts were 0.32 V off, where 0.25 was allowed and predicting no change gives 0.44. That supports a large change's direction, and not its size. The other quantities are unchecked. Measured with Gd alone, in other stacks: about −0.35 V from a cap of unknown dose, though +0.11 V without the gate's silicon overlayer (Caraveo-Frescas et al., Applied Physics Letters, 2012). No measured shift was compared for Zr.", "limits": "There is no silicon channel, gate metal or fixed charge, and the layer was put at the interface by hand. The potentials have no explicit long-range electrostatics. PET-MAD's energies favour large dipoles more than r²SCAN's do, so it probably exaggerates differences between layers. The slab's free faces can set its gap. The melt's height is fixed by an assumed volume for each oxide, which the added thickness mostly repeats.", "note": "This is one small glass. Its step scatters from glass to glass by 0.6 to 1.2 V, depending on the layer, so only the mean of many is a prediction. A state's shares are of its weight inside VASP's PAW spheres, and another division would give other shares.", "zero_of_the_shifts": "The blank only adds HfO₂ to HfO₂, which should shift nothing, yet its vacuum step lies 0.26 ± 0.05 V from that of the stack with no layer, for an unknown cause. So the zero of these shifts is unsure by about that much, and those from the blank were mostly more negative than the measured ones. This layer's mean shift is negative from the blank and positive from the stack with no layer, so the calculation doesn't show which way it moves a threshold.", "threshold_shift_of_all_cells_V": {"mean": -0.202, "standard_error": 0.063, "cells": 128, "mean_from_the_stack_with_no_layer": 0.063}, "r2SCAN": {"vacuum_step_hafnia_less_silica_eV": -2.32, "slab_gap_eV": 4.006, "highest_filled_state_shares": {"Si": 0.01, "O": 0.97, "Hf": 0.0, "Zr": 0.0, "Gd": 0.02}, "lowest_empty_state_shares": {"Si": 0.0, "O": 0.15, "Hf": 0.45, "Zr": 0.36, "Gd": 0.03}, "threshold_shift_V": 0.626, "largest_force_left_eV_per_angstrom": 0.186, "dopants": {"Gd": {"effective_coordination_number": 4.97, "oxygen_bond_angstrom": 2.279, "share_of_its_oxygens_on_Si": 0.65, "share_of_its_oxygens_on_Hf": 0.41}, "Zr": {"effective_coordination_number": 5.01, "oxygen_bond_angstrom": 2.071, "share_of_its_oxygens_on_Si": 0.5, "share_of_its_oxygens_on_Hf": 0.45}}, "Si_O_Si_bridges": 37, "oxygens_on_one_Si": 22, "O_O_bonds": 0}, "structure_from_the_learned_potentials": {"cell_angstrom": [10.5, 10.5, 29.0], "elements": "Si O O O O O Si O O O O O Si Si O Si O O O Si O O O Si O Si Si Si O O Si Si O Si Si Si O O O Si Si O Si O O Si O O O O O Si O Si O O O O Si O Si O Si O O O O O O O O O O O O O O O Hf Hf O O O O O Hf Hf Hf Hf O O O O O O O Hf O Hf Hf O Hf O Hf Hf O O O O O Hf O O O O O O Hf O O O Hf O O Hf Hf O Hf O O Hf O Hf Hf O Hf O O O O O O Hf Hf O Zr Gd O Zr Zr O O O O Gd O Zr Gd O O O O O O O Gd", "tags": "1101111100111111100001001000011101100010000010000010101010100010111001111112221212212121112122112122222122211121121221121211111222122122111222111111111111111111111111", "positions_angstrom": [[8.95, 1.423, 11.199], [3.606, 6.006, 12.167], [5.498, 1.942, 7.624], [6.209, 6.412, 11.066], [7.731, 2.468, 10.947], [3.792, 7.224, 9.928], [2.458, 6.605, 9.258], [9.503, 7.596, 17.994], [8.62, 5.064, 6.525], [3.021, 6.167, 7.831], [2.178, 0.316, 13.991], [3.925, 2.649, 13.898], [4.638, 6.947, 11.295], [6.297, 2.555, 11.678], [9.064, 8.845, 20.27], [8.739, 8.998, 11.809], [8.7, 5.463, 11.814], [2.45, 4.68, 5.622], [6.457, 4.384, 7.854], [3.416, 8.642, 6.086], [3.221, 0.674, 7.264], [8.091, 5.81, 9.178], [1.993, 8.897, 6.882], [6.089, 3.212, 6.802], [7.346, 8.991, 12.627], [8.752, 9.887, 7.147], [2.376, 6.126, 6.316], [6.188, 8.374, 7.637], [5.011, 3.895, 5.799], [3.662, 1.481, 9.682], [2.132, 5.332, 11.815], [5.3, 3.338, 14.346], [9.232, 0.253, 5.847], [7.843, 6.326, 10.701], [9.846, 5.774, 13.001], [0.744, 7.982, 7.408], [3.233, 3.182, 7.617], [9.786, 8.64, 7.319], [1.168, 7.574, 8.951], [7.53, 5.58, 7.641], [8.826, 3.444, 6.426], [0.48, 1.343, 7.465], [0.002, 1.269, 5.905], [3.533, 9.895, 5.055], [1.991, 5.361, 10.192], [3.462, 3.5, 6.018], [7.404, 2.807, 5.955], [4.726, 8.61, 7.019], [8.807, 0.345, 8.466], [3.287, 2.171, 5.111], [8.474, 3.946, 18.775], [3.953, 1.818, 8.166], [8.359, 10.404, 10.934], [2.821, 0.724, 5.658], [2.084, 3.814, 12.385], [9.991, 2.781, 5.498], [6.574, 3.086, 13.242], [9.069, 2.975, 7.968], [7.73, 5.311, 19.356], [6.768, 6.92, 7.219], [9.789, 1.638, 8.525], [0.836, 6.633, 6.478], [2.994, 0.284, 15.434], [7.237, 9.408, 6.973], [4.771, 8.449, 11.906], [10.126, 1.772, 10.114], [9.447, 1.506, 12.729], [3.229, 7.18, 5.405], [1.272, 0.677, 5.144], [8.593, 7.791, 10.742], [5.648, 1.02, 11.737], [6.16, 8.815, 9.237], [1.979, 4.85, 16.246], [7.147, 6.564, 18.454], [8.98, 1.827, 20.19], [10.13, 5.356, 23.895], [2.073, 5.362, 23.935], [7.642, 3.614, 22.127], [2.411, 1.742, 18.575], [0.925, 0.107, 23.515], [10.078, 9.936, 15.501], [10.168, 3.606, 21.938], [2.075, 8.856, 23.935], [3.907, 0.25, 18.286], [4.875, 5.368, 23.876], [10.405, 0.038, 19.899], [3.506, 8.861, 22.4], [10.366, 3.454, 19.752], [5.99, 4.743, 16.604], [3.764, 8.849, 20.229], [4.877, 1.867, 23.878], [1.171, 0.055, 18.185], [10.167, 7.108, 21.939], [4.916, 7.113, 21.918], [1.079, 1.798, 20.18], [6.236, 1.827, 20.09], [8.758, 5.364, 22.423], [4.621, 5.693, 17.847], [8.758, 1.864, 22.422], [0.926, 7.109, 23.517], [7.644, 7.116, 22.127], [6.166, 0.116, 23.51], [4.875, 8.865, 23.874], [2.595, 8.974, 18.449], [0.927, 3.608, 23.517], [2.387, 0.108, 22.117], [4.915, 3.611, 21.922], [1.77, 7.183, 18.244], [6.344, 8.74, 19.89], [6.354, 5.122, 20.205], [6.168, 3.615, 23.51], [4.628, 0.296, 15.292], [4.514, 8.164, 17.957], [7.315, 5.366, 23.939], [3.737, 1.796, 20.274], [2.39, 3.611, 22.12], [10.131, 8.864, 23.894], [7.615, 1.949, 18.564], [6.485, 0.128, 18.136], [2.077, 1.857, 23.934], [9.052, 0.087, 18.315], [6.168, 7.116, 23.507], [8.997, 5.724, 20.292], [4.996, 4.86, 14.861], [5.149, 6.971, 19.623], [0.087, 7.139, 19.66], [0.03, 2.02, 14.962], [3.507, 1.86, 22.403], [7.318, 1.867, 23.945], [7.64, 0.117, 22.128], [4.913, 3.571, 19.798], [7.315, 8.867, 23.94], [3.506, 5.363, 22.402], [5.193, 0.069, 19.887], [2.387, 7.111, 22.115], [8.758, 8.866, 22.421], [1.104, 8.869, 20.008], [0.918, 5.151, 19.426], [3.335, 3.471, 18.425], [4.914, 0.114, 21.921], [10.135, 1.858, 23.891], [10.166, 0.104, 21.936], [2.572, 5.317, 17.998], [7.871, 8.834, 18.554], [10.171, 9.274, 12.458], [5.257, 9.622, 16.769], [8.679, 7.204, 15.863], [3.78, 5.439, 20.231], [10.321, 1.069, 16.761], [0.161, 0.167, 13.798], [6.2, 2.89, 15.635], [0.842, 6.124, 12.41], [7.806, 5.19, 15.917], [9.316, 6.999, 13.896], [3.483, 2.221, 11.647], [8.538, 2.048, 16.706], [6.116, 9.62, 11.115], [1.761, 3.455, 14.685], [5.114, 3.465, 11.152], [10.051, 4.452, 13.944], [2.326, 1.543, 16.292], [0.526, 2.69, 17.96], [2.89, 9.398, 16.328], [6.112, 3.368, 18.132], [7.067, 8.606, 16.567], [8.461, 3.185, 14.778]]}, "structure_after_r2SCAN": {"cell_angstrom": [10.5, 10.5, 29.0], "elements": "Si O O O O O Si O O O O O Si Si O Si O O O Si O O O Si O Si Si Si O O Si Si O Si Si Si O O O Si Si O Si O O Si O O O O O Si O Si O O O O Si O Si O Si O O O O O O O O O O O O O O O Hf Hf O O O O O Hf Hf Hf Hf O O O O O O O Hf O Hf Hf O Hf O Hf Hf O O O O O Hf O O O O O O Hf O O O Hf O O Hf Hf O Hf O O Hf O Hf Hf O Hf O O O O O O Hf Hf O Zr Gd O Zr Zr O O O O Gd O Zr Gd O O O O O O O Gd", "tags": "1101111100111111100001001000011101100010000010000010101010100010111001111112221212212121112122112122222122211121121221121211111222122122111222111111111111111111111111", "positions_angstrom": [[8.938, 1.44, 11.17], [3.692, 5.967, 12.126], [5.498, 1.942, 7.624], [6.263, 6.425, 11.022], [7.731, 2.47, 10.824], [3.78, 7.287, 9.946], [2.477, 6.622, 9.25], [9.869, 7.735, 17.853], [8.62, 5.064, 6.525], [3.021, 6.167, 7.831], [2.437, 0.45, 13.776], [4.067, 2.777, 13.863], [4.692, 6.951, 11.267], [6.304, 2.573, 11.573], [9.42, 8.976, 20.089], [8.789, 9.02, 11.836], [8.779, 5.48, 11.769], [2.45, 4.68, 5.622], [6.457, 4.384, 7.854], [3.416, 8.642, 6.086], [3.221, 0.674, 7.264], [8.134, 5.835, 9.155], [1.993, 8.897, 6.882], [6.089, 3.212, 6.802], [7.403, 9.01, 12.668], [8.752, 9.887, 7.147], [2.376, 6.126, 6.316], [6.188, 8.374, 7.637], [5.011, 3.895, 5.799], [3.691, 1.42, 9.675], [2.229, 5.306, 11.731], [5.465, 3.449, 14.236], [9.232, 0.253, 5.847], [7.896, 6.352, 10.671], [9.971, 5.864, 12.883], [0.744, 7.982, 7.408], [3.233, 3.182, 7.617], [9.786, 8.64, 7.319], [1.17, 7.57, 8.955], [7.53, 5.58, 7.641], [8.826, 3.444, 6.426], [0.48, 1.343, 7.465], [0.002, 1.269, 5.905], [3.533, 9.895, 5.055], [2.078, 5.311, 10.121], [3.462, 3.5, 6.018], [7.404, 2.807, 5.955], [4.726, 8.61, 7.019], [8.807, 0.345, 8.466], [3.287, 2.171, 5.111], [8.823, 4.059, 18.616], [3.953, 1.818, 8.166], [8.358, 10.416, 10.946], [2.821, 0.724, 5.658], [2.141, 3.801, 12.323], [9.991, 2.781, 5.498], [6.672, 3.165, 13.093], [9.069, 2.975, 7.968], [8.078, 5.438, 19.168], [6.768, 6.92, 7.219], [9.789, 1.638, 8.525], [0.836, 6.633, 6.478], [3.275, 0.398, 15.225], [7.237, 9.408, 6.973], [4.844, 8.428, 11.934], [10.146, 1.761, 10.114], [9.414, 1.579, 12.714], [3.229, 7.18, 5.405], [1.272, 0.677, 5.144], [8.63, 7.825, 10.751], [5.708, 1.022, 11.727], [6.178, 8.788, 9.246], [2.24, 5.069, 16.161], [7.509, 6.702, 18.267], [9.339, 1.95, 20.006], [10.507, 5.477, 23.691], [2.45, 5.482, 23.73], [8.018, 3.734, 21.922], [2.761, 1.867, 18.381], [1.302, 0.227, 23.311], [10.421, 10.04, 15.362], [10.544, 3.726, 21.734], [2.451, 8.976, 23.73], [4.242, 0.384, 18.091], [5.251, 5.488, 23.672], [10.759, 0.163, 19.711], [3.882, 8.981, 22.196], [10.713, 3.566, 19.56], [6.242, 4.845, 16.444], [4.119, 8.984, 20.032], [5.253, 1.988, 23.674], [1.512, 0.19, 18.019], [10.544, 7.228, 21.734], [5.293, 7.233, 21.714], [1.434, 1.932, 19.978], [6.578, 1.935, 19.907], [9.135, 5.484, 22.218], [4.95, 5.838, 17.708], [9.134, 1.984, 22.218], [1.302, 7.229, 23.313], [8.02, 7.236, 21.923], [6.543, 0.236, 23.306], [5.252, 8.986, 23.67], [2.928, 9.11, 18.255], [1.303, 3.728, 23.313], [2.764, 0.228, 21.912], [5.292, 3.732, 21.718], [2.145, 7.311, 18.142], [6.693, 8.852, 19.703], [6.696, 5.251, 20.011], [6.544, 3.735, 23.305], [4.909, 0.402, 15.071], [4.856, 8.317, 17.768], [7.692, 5.486, 23.735], [4.087, 1.918, 20.074], [2.766, 3.732, 21.916], [10.507, 8.985, 23.69], [7.94, 2.072, 18.401], [6.827, 0.232, 17.969], [2.453, 1.978, 23.73], [9.389, 0.21, 18.151], [6.544, 7.236, 23.303], [9.344, 5.862, 20.101], [5.234, 4.993, 14.726], [5.506, 7.103, 19.428], [0.445, 7.278, 19.501], [0.284, 2.108, 14.784], [3.883, 1.981, 22.198], [7.694, 1.988, 23.74], [8.016, 0.238, 21.924], [5.261, 3.692, 19.61], [7.691, 8.987, 23.736], [3.882, 5.483, 22.198], [5.532, 0.18, 19.681], [2.763, 7.231, 21.911], [9.134, 8.987, 22.217], [1.456, 9.015, 19.828], [1.258, 5.268, 19.277], [3.689, 3.59, 18.224], [5.291, 0.234, 21.717], [10.511, 1.978, 23.687], [10.542, 0.225, 21.731], [2.896, 5.456, 17.896], [8.216, 8.966, 18.382], [10.255, 9.404, 12.362], [5.59, 9.736, 16.546], [8.978, 7.261, 15.736], [4.129, 5.554, 20.051], [10.628, 1.188, 16.606], [0.376, 0.285, 13.643], [6.381, 2.982, 15.512], [0.965, 6.167, 12.283], [8.024, 5.278, 15.759], [9.469, 7.167, 13.682], [3.48, 2.09, 11.668], [8.821, 2.143, 16.543], [6.164, 9.611, 11.112], [1.99, 3.598, 14.641], [5.074, 3.427, 11.078], [10.203, 4.609, 13.909], [2.606, 1.64, 16.116], [0.859, 2.819, 17.763], [3.183, 9.522, 16.142], [6.46, 3.496, 17.977], [7.414, 8.725, 16.419], [8.646, 3.183, 14.545]]}, "run_times": ["melt and quench of 2 cells with the learned potential PET-MAD, 64 runs (166 atoms): 2,068 to 4,930 s each on 4 vCPUs (AMD EPYC, Intel Xeon).", "r²SCAN relaxation in VASP, 128 runs (166 atoms): 1,004 to 11,550 s each on 16 vCPUs (AMD EPYC, Intel Xeon).", "HSE06 single point in VASP, 4 runs (166 atoms): 1,607 to 2,056 s each on 16 vCPUs (AMD EPYC, Intel Xeon)."]}